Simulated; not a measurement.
{"material": "amorphous SiO₂/largely crystalline HfO₂ with an oxide layer of 75% Sn and 25% Li", "family": "dipole layers between amorphous silica and largely crystalline hafnia", "design": {"dopant": "Sn", "codopant": "Li", "share": 25}, "added_cations_1e14_per_cm2": {"Li": 1.81, "Sn": 5.44}, "method": "Learned potentials made this structure. NEP89 quenched the two films, and PET-MAD relaxed them, and then, with every mass set to 25 u, melted the middle of the stack at 5000 K, held it at 3200 K for 4.5 ps, cooled it to 1400 K in 9 ps and then to 100 K, and relaxed it. r²SCAN at 500 eV (PAW, Γ point, dipole correction) then relaxed it for up to 12 steps, towards 0.12 eV/Å. Atoms tagged 0 stayed where the potentials put them, and those tagged 2 moved as one body. The undoped stacks' and crystalline oxides' values were calculated beforehand in the DFT code, with the same PAW files. A threshold shift is the vacuum step of a blank, which is the same stack with a layer of HfO₂, less this stack's.", "check_against_measurements": "This method missed its check: for six elements, differences between mean shifts were 0.32 V off, where 0.25 was allowed and predicting no change gives 0.44. That supports a large change's direction, and not its size. The other quantities are unchecked. No measured shift was compared for Li. No measured shift was compared for Sn.", "limits": "There is no silicon channel, gate metal or fixed charge, and the layer was put at the interface by hand. The potentials have no explicit long-range electrostatics. PET-MAD's energies favour large dipoles more than r²SCAN's do, so it probably exaggerates differences between layers. The slab's free faces can set its gap. The melt's height is fixed by an assumed volume for each oxide, which the added thickness mostly repeats.", "note": "This is one small glass. Its step scatters from glass to glass by 0.6 to 1.2 V, depending on the layer, so only the mean of many is a prediction. A state's shares are as the DFT code divides it among the atoms, and another division would give other shares.", "zero_of_the_shifts": "The blank only adds HfO₂ to HfO₂, which should shift nothing, yet its vacuum step lies 0.26 ± 0.05 V from that of the stack with no layer, for an unknown cause. So the zero of these shifts is unsure by about that much, and those from the blank were mostly more negative than the measured ones.", "threshold_shift_of_all_cells_V": {"mean": -0.307, "standard_error": 0.076, "cells": 122, "mean_from_the_stack_with_no_layer": -0.059}, "r2SCAN": {"vacuum_step_hafnia_less_silica_eV": -2.435, "slab_gap_eV": 3.288, "highest_filled_state_shares": {"Si": 0.02, "O": 0.96, "Hf": 0.01, "Sn": 0.01, "Li": 0.0}, "lowest_empty_state_shares": {"Si": 0.01, "O": 0.57, "Hf": 0.13, "Sn": 0.28, "Li": 0.01}, "threshold_shift_V": 0.962, "largest_force_left_eV_per_angstrom": 0.073, "dopants": {"Li": {"effective_coordination_number": 3.47, "oxygen_bond_angstrom": 1.979, "share_of_its_oxygens_on_Si": 0.12, "share_of_its_oxygens_on_Hf": 0.62}, "Sn": {"effective_coordination_number": 4.85, "oxygen_bond_angstrom": 2.029, "share_of_its_oxygens_on_Si": 0.28, "share_of_its_oxygens_on_Hf": 0.64}}, "Si_O_Si_bridges": 44, "oxygens_on_one_Si": 8, "O_O_bonds": 0}, "structure_from_the_learned_potentials": {"cell_angstrom": [10.5, 10.5, 29.0], "elements": "Si Si O O O O O Si O O Si O O O Si O O O Si O O Si Si O O O O Si O O O O Si O Si O Si O Si O O O O O Si O Si Si Si O O Si Si O O O O O O Si O O O O O Si O Si Si O Si O O O O Hf O Hf Hf Hf O O O O O O Hf Hf Hf O O O Hf Hf Hf O O O O O Hf O O O O Hf Hf O O Hf O Hf O O O Hf Hf O O O Hf Hf O O Hf O Hf Hf O Hf O Hf O O O O O O O O O O O O O O O O O Sn O Sn Li Sn O O Sn Sn O O Sn O O Li O", "tags": "000111010100000011001001000110110001111011011111100000000101101100010110222122122112112112122112112122221111222212121212121111222122111111112222111111111111111111111", "positions_angstrom": [[7.484, 8.54, 6.288], [7.099, 0.85, 6.276], [1.597, 6.34, 5.945], [5.707, 0.47, 11.989], [5.514, 4.557, 12.193], [10.209, 8.848, 11.725], [4.735, 9.194, 8.954], [2.672, 7.298, 11.113], [6.748, 2.186, 5.41], [0.409, 0.751, 11.069], [2.865, 2.581, 6.413], [6.34, 3.605, 7.52], [8.898, 7.745, 6.334], [1.711, 3.65, 5.976], [1.023, 4.974, 6.587], [5.766, 0.5, 7.176], [2.872, 4.707, 12.697], [9.716, 8.046, 14.488], [5.43, 6.338, 6.051], [4.28, 2.982, 5.772], [6.992, 2.536, 11.073], [6.027, 9.98, 8.426], [9.657, 0.68, 8.106], [9.9, 5.184, 10.19], [5.428, 6.012, 7.666], [2.886, 7.628, 7.902], [1.308, 4.886, 8.189], [3.115, 10.408, 14.411], [1.584, 6.397, 10.357], [9.919, 5.189, 6.395], [8.347, 0.258, 11.559], [9.965, 3.064, 11.551], [6.574, 5.019, 8.303], [10.076, 2.051, 8.901], [5.82, 3.424, 5.979], [1.652, 2.914, 10.208], [6.955, 0.917, 11.065], [3.741, 1.359, 10.425], [4.041, 4.872, 11.575], [6.456, 7.503, 5.622], [6.69, 0.359, 9.585], [10.416, 5.45, 12.874], [7.07, 8.876, 7.836], [4.04, 6.441, 11.104], [6.783, 4.124, 11.304], [6.58, 4.828, 9.869], [9.637, 4.65, 11.701], [4.195, 1.062, 11.981], [9.724, 10.143, 10.911], [3.097, 2.569, 8.012], [2.08, 8.963, 5.816], [1.762, 10.338, 6.646], [2.645, 7.499, 6.298], [8.332, 1.097, 7.296], [2.472, 10.2, 8.09], [7.482, 9.965, 5.476], [10.321, 6.966, 8.346], [2.67, 8.709, 10.321], [4.007, 6.961, 5.608], [0.56, 5.855, 9.284], [3.317, 10.449, 12.804], [2.395, 1.121, 5.892], [9.502, 10.029, 9.279], [3.921, 3.985, 10.197], [0.201, 0.15, 6.976], [9.241, 6.435, 7.224], [7.943, 5.784, 7.916], [0.238, 2.218, 10.407], [3.154, 8.936, 8.824], [2.323, 7.631, 12.627], [3.136, 2.686, 9.642], [5.884, 4.93, 5.324], [5.511, 4.127, 21.66], [5.513, 7.628, 21.653], [8.039, 0.634, 21.854], [0.593, 7.514, 19.106], [8.036, 7.632, 21.851], [4.255, 0.627, 23.237], [5.845, 0.58, 19.496], [9.504, 4.13, 23.249], [2.785, 7.624, 21.844], [5.511, 10.375, 17.632], [2.793, 7.581, 18.063], [0.264, 0.64, 21.656], [9.431, 8.805, 19.544], [7.914, 0.803, 18.505], [4.256, 4.126, 23.243], [9.307, 0.208, 19.805], [0.381, 2.04, 16.988], [5.544, 2.38, 23.617], [0.26, 8.272, 17.287], [0.26, 4.128, 21.666], [9.505, 7.631, 23.238], [7.631, 7.586, 19.241], [2.058, 4.124, 18.95], [3.105, 2.373, 23.672], [9.281, 5.536, 15.962], [1.912, 2.402, 20.102], [0.296, 9.382, 23.6], [4.148, 9.793, 19.881], [1.673, 9.378, 22.133], [0.262, 7.626, 21.656], [2.789, 0.631, 21.847], [3.106, 9.376, 23.658], [7.061, 9.451, 20.089], [2.447, 0.578, 19.329], [5.8, 8.692, 16.599], [10.499, 3.542, 18.341], [8.355, 5.886, 23.671], [9.508, 0.632, 23.241], [5.515, 0.638, 21.658], [1.669, 2.378, 22.146], [1.668, 5.95, 19.996], [5.544, 9.379, 23.605], [4.036, 4.753, 18.929], [6.921, 5.88, 22.142], [4.084, 1.245, 16.817], [8.036, 4.131, 21.863], [0.301, 0.815, 18.694], [3.106, 5.88, 23.669], [9.246, 8.884, 16.166], [6.923, 9.382, 22.141], [6.96, 4.382, 17.814], [7.712, 7.935, 17.242], [8.939, 4.66, 17.654], [4.259, 1.687, 18.879], [4.253, 7.625, 23.232], [1.668, 5.875, 22.145], [8.357, 9.381, 23.669], [3.897, 7.888, 19.667], [0.295, 5.882, 23.617], [6.92, 2.382, 22.148], [7.347, 9.874, 15.7], [5.566, 7.78, 18.583], [9.32, 6.312, 18.884], [4.349, 9.973, 15.389], [9.722, 0.375, 16.227], [2.646, 10.465, 17.48], [1.724, 6.673, 15.019], [2.301, 2.53, 17.47], [8.357, 2.38, 23.676], [5.544, 5.879, 23.609], [0.296, 2.377, 23.62], [2.785, 4.127, 21.86], [4.103, 2.399, 12.855], [8.95, 2.803, 16.51], [1.63, 5.267, 17.335], [6.626, 2.444, 20.046], [1.734, 9.59, 14.694], [2.975, 3.373, 14.176], [1.067, 3.458, 14.974], [5.83, 4.211, 19.475], [5.808, 4.009, 16.175], [0.754, 8.414, 13.372], [6.827, 5.884, 20.066], [4.755, 7.154, 15.955], [7.701, 1.209, 16.497], [3.142, 6.126, 16.395], [1.674, 9.173, 19.992], [2.91, 1.454, 15.034], [0.32, 5.314, 14.807], [3.95, 4.359, 15.622], [5.926, 2.098, 16.245], [1.942, 8.936, 16.684], [8.065, 4.749, 12.048]]}, "structure_after_r2SCAN": {"cell_angstrom": [10.5, 10.5, 29.0], "elements": "Si Si O O O O O Si O O Si O O O Si O O O Si O O Si Si O O O O Si O O O O Si O Si O Si O Si O O O O O Si O Si Si Si O O Si Si O O O O O O Si O O O O O Si O Si Si O Si O O O O Hf O Hf Hf Hf O O O O O O Hf Hf Hf O O O Hf Hf Hf O O O O O Hf O O O O Hf Hf O O Hf O Hf O O O Hf Hf O O O Hf Hf O O Hf O Hf Hf O Hf O Hf O O O O O O O O O O O O O O O O O Sn O Sn Li Sn O O Sn Sn O O Sn O O Li O", "tags": "000111010100000011001001000110110001111011011111100000000101101100010110222122122112112112122112112122221111222212121212121111222122111111112222111111111111111111111", "positions_angstrom": [[7.484, 8.54, 6.288], [7.099, 0.85, 6.276], [1.597, 6.34, 5.945], [5.597, 0.395, 12.024], [5.421, 4.455, 12.187], [10.06, 8.635, 11.49], [4.735, 9.194, 8.954], [2.65, 7.262, 11.108], [6.748, 2.186, 5.41], [0.257, 0.684, 11.112], [2.865, 2.581, 6.413], [6.34, 3.605, 7.52], [8.898, 7.745, 6.334], [1.711, 3.65, 5.976], [1.023, 4.974, 6.587], [5.766, 0.5, 7.176], [2.692, 4.615, 12.521], [9.14, 7.782, 14.109], [5.43, 6.338, 6.051], [4.28, 2.982, 5.772], [6.94, 2.453, 11.156], [6.027, 9.98, 8.426], [9.657, 0.68, 8.106], [9.841, 5.177, 10.126], [5.428, 6.012, 7.666], [2.886, 7.628, 7.902], [1.308, 4.886, 8.189], [2.465, 10.168, 13.943], [1.557, 6.351, 10.363], [9.919, 5.189, 6.395], [8.245, 0.124, 11.594], [9.997, 3.089, 11.541], [6.574, 5.019, 8.303], [10.076, 2.051, 8.901], [5.82, 3.424, 5.979], [1.676, 2.749, 10.269], [6.87, 0.832, 11.112], [3.827, 1.322, 10.31], [3.968, 4.819, 11.529], [6.456, 7.503, 5.622], [6.654, 0.351, 9.604], [10.285, 5.564, 12.788], [7.07, 8.876, 7.836], [4.02, 6.403, 11.128], [6.71, 4.046, 11.301], [6.559, 4.765, 9.868], [9.563, 4.652, 11.62], [4.073, 0.959, 11.888], [9.612, 10.038, 10.876], [3.097, 2.569, 8.012], [2.08, 8.963, 5.816], [1.762, 10.338, 6.646], [2.645, 7.499, 6.298], [8.332, 1.097, 7.296], [2.472, 10.2, 8.09], [7.482, 9.965, 5.476], [10.321, 6.966, 8.346], [2.668, 8.661, 10.308], [4.007, 6.961, 5.608], [0.544, 5.847, 9.266], [3.025, 10.341, 12.448], [2.395, 1.121, 5.892], [9.43, 10.03, 9.245], [3.888, 3.969, 10.138], [0.201, 0.15, 6.976], [9.241, 6.435, 7.224], [7.943, 5.784, 7.916], [0.212, 2.148, 10.421], [3.154, 8.936, 8.824], [2.208, 7.571, 12.599], [3.14, 2.639, 9.616], [5.884, 4.93, 5.324], [4.6, 3.858, 21.179], [4.602, 7.358, 21.172], [7.128, 0.364, 21.373], [-0.279, 7.288, 18.707], [7.125, 7.363, 21.37], [3.344, 0.358, 22.756], [5.02, 0.317, 19.027], [8.593, 3.86, 22.768], [1.874, 7.355, 21.363], [4.713, 10.086, 17.208], [2.049, 7.255, 17.674], [-0.647, 0.371, 21.175], [8.556, 8.563, 19.114], [7.102, 0.545, 18.051], [3.345, 3.856, 22.762], [8.505, -0.03, 19.335], [-0.412, 1.761, 16.47], [4.634, 2.11, 23.136], [-0.538, 8.031, 16.894], [-0.651, 3.858, 21.185], [8.594, 7.361, 22.757], [6.8, 7.33, 18.756], [1.177, 3.833, 18.476], [2.194, 2.104, 23.191], [8.58, 5.282, 15.591], [1.047, 2.151, 19.63], [-0.615, 9.113, 23.119], [3.287, 9.524, 19.414], [0.762, 9.109, 21.652], [-0.649, 7.357, 21.174], [1.878, 0.361, 21.366], [2.195, 9.106, 23.177], [6.166, 9.167, 19.625], [1.599, 0.315, 18.829], [5.064, 8.47, 16.092], [9.71, 3.308, 17.846], [7.444, 5.616, 23.19], [8.597, 0.362, 22.76], [4.604, 0.368, 21.177], [0.758, 2.108, 21.665], [0.735, 5.634, 19.507], [4.633, 9.109, 23.124], [3.182, 4.583, 18.395], [6.01, 5.611, 21.661], [3.306, 0.972, 16.376], [7.125, 3.861, 21.382], [-0.534, 0.572, 18.203], [2.195, 5.611, 23.188], [8.509, 8.638, 15.68], [6.012, 9.113, 21.66], [6.122, 4.142, 17.336], [6.962, 7.714, 16.787], [8.109, 4.392, 17.226], [3.431, 1.429, 18.435], [3.342, 7.356, 22.751], [0.757, 5.605, 21.664], [7.446, 9.112, 23.188], [3.192, 7.62, 19.238], [-0.616, 5.613, 23.136], [6.01, 2.112, 21.667], [6.602, 9.629, 15.211], [4.782, 7.521, 18.099], [8.474, 6.045, 18.458], [3.633, 9.712, 15.001], [8.959, 0.141, 15.746], [1.856, 10.166, 17.016], [1.148, 6.63, 14.841], [1.479, 2.216, 17.052], [7.446, 2.111, 23.195], [4.633, 5.61, 23.128], [-0.614, 2.108, 23.138], [1.874, 3.857, 21.379], [3.881, 2.261, 12.81], [8.148, 2.548, 16.066], [0.864, 4.956, 16.753], [5.774, 2.21, 19.56], [1.069, 9.41, 14.194], [2.412, 3.151, 13.823], [0.448, 3.237, 14.529], [4.963, 3.953, 18.959], [5.129, 3.714, 15.666], [0.356, 7.817, 13.128], [5.924, 5.622, 19.589], [4.138, 6.845, 15.53], [6.935, 0.943, 16.023], [2.584, 5.857, 16.152], [0.751, 8.964, 19.537], [2.201, 1.21, 14.592], [-0.148, 5.126, 14.815], [3.267, 4.06, 15.389], [5.159, 1.81, 15.85], [1.192, 8.594, 16.171], [8.004, 4.679, 12.027]]}, "run_times": ["melt and quench of 2 cells with the learned potential PET-MAD, 64 runs (165 atoms): 2,043 to 7,352 s each on 4 vCPUs (AMD EPYC, Intel Xeon).", "r²SCAN relaxation, 126 runs (165 atoms): 115 to 735 s each on 16 vCPUs (AMD EPYC, Intel Xeon).", "HSE06 single point, 3 runs (165 atoms): 440 to 572 s each on 16 vCPUs (AMD EPYC)."]}